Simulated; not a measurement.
{"formula": "Sc4Mg5Pd2", "space_group": "P2/m", "property": "optical response and colour of a metal", "method": {"name": "r²SCAN", "program": "dft", "known_error": "In our tests on 21 metals, its reflectance near 633 nm missed the measured one by 4 percentage points in the median, but by 19 to 28 in copper, TiN and AuAl₂, and in an earlier test by 38 in VN."}, "notes": ["The spectrum is that of independent particles, without local fields or spin–orbit coupling. The free electrons' damping isn't calculated, but taken as 0.1 eV. The transitions between bands are smeared by 0.1 eV, and their lifetimes, which would smooth peaks and dips, are left out.", "A reflectance is a flat surface's at normal incidence, and the colour is that of its mirror reflection in daylight. They and ε are means over polarisations. The film is free-standing and has that mean ε, and the sunlight is AM1.5G. The sphere is far smaller than the wavelength, and a value for a range is a mean over photon energy.", "The lowest plasmon is taken as the first energy at which ε₁ rises through zero with an ε₂ under 2, or under 5 if that zero is sharp. The strongest peak of energy loss can lie far higher. Over 8 eV ε₁ often grazes zero, so the plasmon can be many eV wide, and another zero could have counted. Its energy hasn't been tested against measurement."], "structure": {"cell": {"a": 7.718, "b": 3.308, "c": 9.551, "beta": 92.72}, "sites": [["Sc", "2m", 0.2929, 0, 0.5542], ["Sc", "2m", 0.3309, 0, 0.1468], ["Mg", "1b", 0, 0.5, 0], ["Mg", "2n", 0.0463, 0.5, 0.3304], ["Mg", "2n", 0.3179, 0.5, 0.8488], ["Pd", "2n", 0.4292, 0.5, 0.3567]], "relaxed_in": "r²SCAN", "starting_structure": "a calculated one from the Alexandria database"}, "values": {"unscreened_plasma_energy_of_free_electrons_eV": 3.22, "least_unscreened_plasma_energy_over_polarisations_eV": 2.91, "polarisation_of_plasmon_and_onset": "in the direction in which the crystal conducts best", "lowest_plasmon_eV": 11.52, "interband_onset_eV": null, "reflectance_percent": {"450 nm": 50, "550 nm": 56, "633 nm": 60, "650 nm": 61}, "permittivity_at_633_nm": {"ε1": -6.9, "ε2": 12}, "interband_ε2": {"0.5 eV": 109, "0.75 eV": 59, "1 eV": 35, "1.25 eV": 22, "1.5 eV": 16, "2 eV": 12, "3 eV": 8.3, "5 eV": 6.5}, "plasmonic_quality_−ε1/ε2_at_633_nm": 0.55, "colour_CIELAB": {"L*": 80, "a*": 1, "b*": 6, "C*": 6}, "sunlight_absorbed_by_an_opaque_piece_percent": 35, "daylight_through_a_10_nm_film_percent": 35, "width_of_hyperbolic_range_eV": 0.0, "absorption_of_a_small_sphere_in_water_um2_per_um3": {"400 to 700 nm": 26, "700 to 1350 nm": 5.7}, "mean_interband_ε2_from_800_to_2500_nm": 42}, "ground_state": {"method": "r²SCAN", "program": "dft", "energy_above_hull_meV_per_atom": 51, "magnetic_order": "none"}, "notes_on_the_results": {"notes": ["The free electrons' plasma energy is 3.22 eV (3.7 along b, 3.0 at 32° from c and 2.9 at 29° from a). The plasmon is given for light polarised in the direction in which the crystal conducts best. With the transitions between bands, the lowest plasmon lies at 11.52 eV, where that polarisation's ε₁ rises through zero and ε₂, with the free electrons' part, is 0.37.", "For light polarised in the direction in which the crystal conducts best, the ε₂ of the transitions between bands is already over 1 at 0.3 eV, the lowest energy that is looked at, so no onset is given. A clear window, in which it stays under 1 just above the plasmon, is looked for only where the plasmon lies under 5 eV.", "At 633 nm, depending on the polarisation, the reflectance runs from 57 to 63%, a contrast of 6 points.", "The absorption of a small sphere of it in water has no strong, clear peak between 0.5 and 5 eV, but rises to 83 μm² per μm³ by 5 eV. The sphere's plasmon needs ε₁ near −3.5 and a small ε₂."]}, "run_times": {"this_property": ["r²SCAN single point with independent-particle optics (11 atoms, 264 k-points, 132-point k-mesh for the optics, 166 bands, k·p interpolation between the k-points): 42 s on 16 vCPUs (AMD EPYC)."]}}